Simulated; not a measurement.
{"formula": "EuCu2", "space_group": "Imma", "property": "plasma frequency and Fermi velocity", "method": {"name": "r²SCAN", "program": "The DFT code and BoltzTraP2 26.3.1", "known_error": "In our tests on 28 metals, its plasma frequencies missed the measured ones by 13% in the median and were mostly too high, most of all in the magnets Fe and FeSn, at 1.7 and 2.6 times the measured."}, "notes": ["BoltzTraP2 interpolated the bands from 712 irreducible k-points. The sums over the Fermi surface are at 300 K, without spin–orbit coupling. The plasma frequency is Drude's, unscreened. All electrons are taken to have one mean free path λ, which isn't calculated. Correlations that make electrons heavier are left out.", "These are the figures of the magnetic order that is given, and can change much with that order.", "The remaining notes are on the crystal's structure and ground state.", "r²SCAN puts Eu's filled 4f levels too high, which narrows the gap of a compound of divalent Eu or closes it, and its volume can be 5% too small.", "r²SCAN can choose the wrong magnetic order in a metal."], "structure": {"cell": {"a": 4.38, "b": 7.109, "c": 7.352}, "sites": [["Eu", "4e", 0, 0.25, 0.0485], ["Cu", "8h", 0, 0.0634, 0.6634]], "relaxed_in": "r²SCAN", "starting_structure": "a calculated one from the Materials Project"}, "values": {"plasma_frequency_eV": 3.66, "rms_fermi_velocity_1e5_m_per_s": 4.37, "resistivity_times_mean_free_path_1e-16_ohm_m2": 18.0, "lowest_plasma_frequency_eV": 3.4, "highest_plasma_frequency_eV": 4.04, "resistivity_times_mean_free_path_along_best_axis_1e-16_ohm_m2": 15.1, "resistivity_times_mean_free_path_along_worst_axis_1e-16_ohm_m2": 20.5, "spin_polarisation_of_current_percent": -21}, "ground_state": {"method": "r²SCAN", "program": "dft", "energy_above_hull_meV_per_atom": 2, "magnetic_order": "ferromagnetic"}, "notes_on_the_results": {"notes": ["The plasma frequency is 4.04 eV along a, 3.49 along c and 3.40 along b, with a root mean square of 3.66.", "The resistivity times λ is 15.1 × 10⁻¹⁶ Ω m² along a, 19.4 along c and 20.5 along b, with a harmonic mean of 18.0.", "The mean plasma frequency is 2.30 eV for the majority spin and 2.84 eV for the minority spin, which add in squares. In these sums the two spins have 0.37 and 0.14 states per eV and atom, with root-mean-square velocities of 3.24 and 6.41 × 10⁵ m/s. With one relaxation time, the current's spin polarisation is 21%, in favour of the minority spin."]}, "run_times": {"this_property": ["r²SCAN single point with band energies, 6 runs (6 atoms, 768 k-points, spin-polarised): from 16 s (bands at 120 k-points) to 28 s (bands at 320 k-points) on 16 vCPUs (AMD EPYC), summing to 2.4 min.", "BoltzTraP2, band interpolation and Boltzmann transport, 3 runs (6 atoms, 20 bands): from 20 s (120 irreducible k-points) to 34 s (712 irreducible k-points) on 4 vCPUs (AMD EPYC), summing to 78 s.", "Together these used 44 vCPU-minutes."]}}